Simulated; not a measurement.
{"series": "A surface atom desorbs with its end groups (the surface: bare β-Ga₂O₃(010); the earlier steps: 3 × HX on one Ga; what leaves with it: X₃; the atom: Ga)", "what_changes": "the halogen X", "about": "These values are gathered from the members' own records, and the series may have further members that aren't given here. A pair of members is compared in the methods that have both. The methods disagree on it if two put it in opposite orders, each by more than any stated margin, and it's otherwise too close to tell if one is within that margin. Signs are counted likewise. A percentage is null where the mean size is within the margin. Agreement between methods doesn't show that they're right.", "quantities": [{"quantity": "the largest rise on the whole way from the reactants to the products, any desorption included, in eV", "methods_and_checks": ["Plane-wave PAW DFT on slabs in VASP 6.6.1, with no zero-point terms. A learned potential proposed the structures, r²SCAN+rVV10 converged them, and any other method is a single point on those. This sort of step hasn't been checked against measurements. Where 17 saddles from the same search were set against experiments, mostly for small molecules on silicon and metals, r²SCAN+rVV10's energy from the gas was off by 0.38 eV on average (70% of their mean size), and too low in 16. These checks, and any counts of repeated searches, are from calculations in our DFT code, another code. The quickest 26 of 28 steps that were searched afresh in both codes had the same sort of outcome, though in one a search found only a part of the path. Their r²SCAN+rVV10 barriers and other energies differed by a mean 0.018 eV (under 2%), and by at most 0.05 eV but for two reaction energies (0.13 and 0.28 eV), whose searches probably found different products. The other 2 weren't compared. RPBE has no dispersion term, so can put a state that dispersion binds, as it does a large adsorbed molecule, far too high. The methods' agreement is therefore also counted without it."]}, {"quantity": "the reaction energy, in eV", "methods_and_checks": ["Plane-wave PAW DFT on slabs in VASP 6.6.1, with no zero-point terms. A learned potential proposed the structures, r²SCAN+rVV10 converged them, and any other method is a single point on those. This sort of step hasn't been checked against measurements. Where 17 saddles from the same search were set against experiments, mostly for small molecules on silicon and metals, r²SCAN+rVV10's energy from the gas was off by 0.38 eV on average (70% of their mean size), and too low in 16. These checks, and any counts of repeated searches, are from calculations in our DFT code, another code. The quickest 26 of 28 steps that were searched afresh in both codes had the same sort of outcome, though in one a search found only a part of the path. Their r²SCAN+rVV10 barriers and other energies differed by a mean 0.018 eV (under 2%), and by at most 0.05 eV but for two reaction energies (0.13 and 0.28 eV), whose searches probably found different products. The other 2 weren't compared. RPBE has no dispersion term, so can put a state that dispersion binds, as it does a large adsorbed molecule, far too high. The methods' agreement is therefore also counted without it."], "members": [{"member": "F", "note": "Its own record lists a doubt.", "r²SCAN+rVV10": 4.09, "HSE06-D3(BJ)": 3.68, "rev-vdW-DF2": 3.33, "RPBE": 1.74}, {"member": "Cl", "note": "Its own record lists a doubt.", "r²SCAN+rVV10": 3.01, "HSE06-D3(BJ)": 2.97, "rev-vdW-DF2": 2.54, "RPBE": 1.31}, {"member": "Br", "note": "Its own record lists a doubt.", "r²SCAN+rVV10": 3.06, "HSE06-D3(BJ)": 3.21, "rev-vdW-DF2": 2.61, "RPBE": 1.19}], "agreement": {"margin": 0.03, "all methods but RPBE": {"on_each_member's_sign": {"agree": 3, "disagree": 0}, "on_each_pair's_order": {"agree": 3, "disagree": 0}}, "all methods": {"on_each_member's_sign": {"agree": 3, "disagree": 0}, "on_each_pair's_order": {"agree": 2, "disagree": 1}}, "HSE06-D3(BJ) against r²SCAN+rVV10": {"on_each_member's_sign": {"agree": 3, "disagree": 0}, "on_each_pair's_order": {"agree": 3, "disagree": 0}, "mean_difference": -0.1, "mean_absolute_difference_as_percent_of_the_mean_size": 5.9, "mean_absolute_difference_in_changes_between_members_as_percent_of_their_mean_size": 51.9}, "rev-vdW-DF2 against r²SCAN+rVV10": {"on_each_member's_sign": {"agree": 3, "disagree": 0}, "on_each_pair's_order": {"agree": 3, "disagree": 0}, "mean_difference": -0.56, "mean_absolute_difference_as_percent_of_the_mean_size": 16.5, "mean_absolute_difference_in_changes_between_members_as_percent_of_their_mean_size": 28.7}, "RPBE against r²SCAN+rVV10": {"on_each_member's_sign": {"agree": 3, "disagree": 0}, "on_each_pair's_order": {"agree": 2, "disagree": 1}, "mean_difference": -1.97, "mean_absolute_difference_as_percent_of_the_mean_size": 58.3, "mean_absolute_difference_in_changes_between_members_as_percent_of_their_mean_size": 60.2}}}]}